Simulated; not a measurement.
{"formula": "Ra(PF6)2", "space_group": "P1", "property": "spin–orbit splittings at the band edges", "method": {"name": "r²SCAN with spin–orbit coupling", "program": "dft", "known_error": "In our tests on 11 semiconductors with no atom heavier than tellurium, r²SCAN's split-off energies were typically 5% under the measured ones (in Carrier and Wei, arXiv:cond-mat/0403409), while its gaps are usually too narrow, and its spin splittings have had only one test against measurement (Sakano et al., arXiv:1205.3005)."}, "notes": ["The bands, and so the gap, were made self-consistent with spin–orbit coupling, with no atom moved.", "Coordinates of k are in the reciprocal axes of the conventional cell.", "The remaining notes are on the crystal's structure and ground state.", "Nearly all the compounds of Ra from which the hull is built are copies of like elements' compounds, so a missing competing phase is likelier than usual.", "The gap of a halide in r²SCAN+rVV10 is typically 25 to 35% too narrow, by our tests."], "structure": {"cell": {"a": 5.122, "b": 5.277, "c": 9.132, "alpha": 77.72, "beta": 76.1, "gamma": 60.26}, "sites": [["Ra", "1a", 0, 0, 0], ["P", "1a", 0.3569, 0.41, 0.7371], ["P", "1a", 0.3029, 0.2836, 0.2719], ["F", "1a", -0.0185, 0.4681, 0.2056], ["F", "1a", 0.0886, 0.4941, 0.8968], ["F", "1a", 0.1595, 0.7288, 0.6625], ["F", "1a", 0.1773, 0.2747, 0.6881], ["F", "1a", 0.2125, 0.534, 0.3697], ["F", "1a", 0.179, 0.1044, 0.3988], ["F", "1a", 0.4068, 1.0379, 0.1503], ["F", "1a", 0.4418, 0.4625, 0.123], ["F", "1a", 0.5269, 0.5323, 0.8134], ["F", "1a", 0.542, 0.087, 0.8372], ["F", "1a", 0.6165, 0.3194, 0.5986], ["F", "1a", 0.6427, 0.0999, 0.3106]], "relaxed_in": "r²SCAN+rVV10", "starting_structure": "a guess, made by putting other elements into another crystal's structure, with its cell estimated from like compounds, by learned potentials and a fit to DFT's volumes"}, "values": {"r²SCAN_gap_without_the_coupling_eV": 8.36, "r²SCAN_gap_with_the_coupling_eV": 8.37, "valence_top_at": "near k = (0.44, 0, 0)", "conduction_bottom_at": "Γ", "valence_spin_splitting_meV": 1, "valence_spin_splitting_coefficient_α_eV_Å": "under 0.05", "conduction_spin_splitting_meV": 0, "conduction_spin_splitting_coefficient_α_eV_Å": "under 0.05"}, "ground_state": {"method": "r²SCAN+rVV10", "program": "dft", "energy_above_hull_meV_per_atom": 0, "magnetic_order": "none"}, "notes_on_the_results": {"notes": ["Without the coupling, neither edge is a threefold level that lies clear of the other bands, so no split-off energy is given.", "Spins at the valence edge: the band's two branches lie 1.4 meV apart. The edge lies 0.089 Å⁻¹ from the zone-boundary point k = (0.5, 0, 0), where time reversal makes them meet, and under 1 meV higher than the band there. Near that point they have no splitting that is linear in k, or one with a coefficient under 0.05 eV Å. The fit gives about 0.009, which is too small to be resolved here.", "Spins at the conduction edge: the band's two branches lie within 1 meV of each other. Near Γ they have no splitting that is linear in k, or one with a coefficient under 0.05 eV Å. The fit gives about 0.010, which is too small to be resolved here."]}, "run_times": {"this_property": ["r²SCAN single point (15 atoms, 60 k-points): 44 s on 4 vCPUs (Intel Xeon).", "r²SCAN single point (15 atoms, 196 k-points): 28 s on 16 vCPUs (Intel Xeon).", "r²SCAN single point with band energies (15 atoms, 60 k-points, bands at 133 k-points): 21 s on 16 vCPUs (AMD EPYC).", "r²SCAN single point with band energies (15 atoms, 60 k-points, bands at 14 k-points): 57 s on 4 vCPUs (Intel Xeon).", "r²SCAN+SOC single point with band energies (15 atoms, 60 k-points, with a search for the band edges over many further k-points): 9.3 min on 16 vCPUs (Intel Xeon).", "Together these used 2.8 vCPU-hours."]}}